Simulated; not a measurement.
{"formula": "Ba3S4I2", "space_group": "C2/c", "property": "point defect", "of": {"defect": "O on I's site"}, "method": {"name": "HSE06 supercell at one k-point, with the atoms held where r²SCAN+rVV10 left them after a search in PBEsol, and corrected for its size", "program": "VASP 6.6.1, with our DFT code for the band gap and the permittivities, and pydefect 0.10.1 for the correction", "known_error": "Only two deep acceptors' levels were checked, which were 0.06 and 0.13 eV deeper than measured; it binds localised holes less deeply than our study in r²SCAN, by up to 2 eV in the widest gaps."}, "notes": ["Charges from +1 to −1 were calculated, in a supercell of 54 atoms whose images lie 10.1 Å apart. There, at one mean-value k-point, away from Γ, VASP relaxed nine defect structures with PBEsol, and then, with r²SCAN+rVV10, the best at each charge that the defect held. A relaxation stops, often at its first step in the second functional, once it is predicted to gain under 4 meV more in the first or 8 meV in the second, and that gain is counted. One that runs out of steps may have up to 50 meV left. The size correction (after Kumagai and Oba) uses a static permittivity of 8.4 to 9.7 by axis.", "VASP then ran HSE06 on four of the defect's structures and on the perfect cell, with the atoms held. Those are the states that were stable in r²SCAN or might become so, and the hybrid hasn't tested any other charge. The valence-band top is the perfect cell's highest level, moved by r²SCAN's step from its k-point to the true top, and the gap of 3.3 eV is HSE06's by our DFT code. These values leave out spin–orbit coupling, which hardly changes the ground state's gap.", "Only the nearest neighbours are listed, so longer bonds may be left out.", "The remaining notes are on the crystal's structure and ground state.", "The gap in r²SCAN+rVV10 is typically 20 to 30% too narrow, by our tests."], "caution": "Some of these results are doubtful; see the notes after them.", "values": {"host_band_gap_eV": 3.25, "stable_charges": [1, 0, -1], "further_charges_may_be_stable": true, "transition_levels": [{"charges": "+1/0", "above_valence_band_eV": 0.26, "below_conduction_band_eV": 2.99}, {"charges": "0/-1", "above_valence_band_eV": 0.74, "below_conduction_band_eV": 2.51}]}, "structure": {"cell": {"a": 14.568, "b": 10.126, "c": 8.216, "beta": 101.91}, "sites": [["Ba", "4e", 0, 0.1776, 0.25], ["Ba", "8f", 0.1725, 0.4114, 0.7408], ["S", "8f", 0.0335, 0.4078, 0.9959], ["S", "8f", 0.2014, 0.2901, 0.4001], ["I", "8f", 0.1328, 0.0983, 0.9239]], "relaxed_in": "r²SCAN+rVV10", "starting_structure": "a calculated one from the Open Quantum Materials Database"}, "ground_state": {"method": "r²SCAN+rVV10", "program": "our DFT code", "energy_above_hull_meV_per_atom": 0, "magnetic_order": "none"}, "notes_on_the_results": {"notes": ["As the Fermi level rises through the gap, the defect's charge goes from +1 to 0, then −1. (+1/0) lies 0.26 eV above the valence-band top and 2.99 eV below the conduction-band bottom. (0/−1) lies 0.74 eV above the valence-band top and 2.51 eV below the conduction-band bottom.", "Counting from the valence-band top, the study from r²SCAN+rVV10's energies, in the same gap, has (0/−1) at 0.83 eV. That study's energy at a charge of 0 isn't plain r²SCAN's, whose self-interaction tends to spread a carrier. The trapped hole's energy is taken from its orbital, as calculated in the same structure without that carrier.", "At a charge of −1, it has 4 Ba at 2.63 to 2.83 Å and 3 S at 3.59 to 4.11 Å, where I had 5 Ba at 3.52 to 3.88 Å and 5 S at 3.55 to 4.30 Å (of which 1 Ba is now 4.70 Å away and 2 S are now 4.47 to 4.50 Å away), and lies 0.6 Å off the site, and 2 Ba atoms have moved 1.0 to 1.3 Å towards the defect's site. At a charge of 0, with one unpaired electron and 95% of the atoms' spin on one O, it has 3 Ba at 2.75 to 3.01 Å and 3 S at 3.76 to 3.97 Å, where I had 5 Ba at 3.52 to 3.88 Å and 5 S at 3.55 to 4.30 Å (of which 2 Ba are now 4.61 to 4.70 Å away and 2 S are now 3.82 to 4.98 Å away), and lies 1.1 Å off the site. At a charge of +1, it has 1 I at 1.97 Å, 2 Ba at 2.73 to 2.87 Å and 1 S at 3.47 Å, where I had 5 Ba at 3.52 to 3.88 Å and 5 S at 3.55 to 4.30 Å (of which 3 Ba are now 4.48 to 5.35 Å away and 4 S are now 4.56 to 5.09 Å away), and lies 1.6 Å off the site, and one I atom has moved 1.1 Å towards the defect's site.", "At a charge of +1, HSE06 leaves a force of 0.7 eV/Å, net of any in the perfect cell, on an atom, so that state might gain up to some tenths of an eV by relaxing. With self-interaction taken out, the study in r²SCAN traps a hole 0.83 eV from the valence-band top, at a charge of 0. Methods can differ by half an eV or more on such a carrier, even on one structure.", "No starting structure put a second hole into the first one's distortion, so a state with two may lie lower than any here, which would deepen its level or add one.", "In the study in r²SCAN, the last hole at a charge of +1 is bound hardly more deeply, if at all, than one that traps itself in the perfect crystal, which gains 0.36 eV with its self-interaction avoided. So it may belong or pass to the host, and that charge may not be stable. HSE06 often makes so wide a gap too narrow, by a few tenths of an eV or, in the widest, by over 2 eV, so levels may lie further from one edge or both than is given, and one just inside the true gap may be missed."]}, "run_times": {"this_property": ["Our DFT code, r²SCAN single point (18 atoms, 18 k-points): 14 s on 4 vCPUs (AMD EPYC).", "Our DFT code, r²SCAN single point (18 atoms, 72 k-points): 11 s on 16 vCPUs (AMD EPYC).", "Our DFT code, r²SCAN single point with band energies, 3 runs (18 atoms, 18 k-points): from 10 s (bands at 17 k-points) to 17 s (bands at 68 k-points) on 16 vCPUs (AMD EPYC), summing to 41 s.", "Our DFT code, HSE06 single point with band energies (18 atoms, 18 k-points, bands at 2 k-points): 2.5 min on 32 vCPUs (AMD EPYC).", "Our DFT code, r²SCAN single point with band energies (18 atoms, 36 k-points, bands at 4 k-points): 23 s on 4 vCPUs (AMD EPYC).", "Our DFT code, r²SCAN DFPT Γ-point phonons, permittivity and Born charges with their ground state (18 atoms, 30 k-points, further k-points of its own for the field's response): 71 s on 16 vCPUs (AMD EPYC).", "pydefect, finite-size charge corrections, 24 runs: 2 to 5 s each on 4 vCPUs (AMD EPYC), summing to 71 s.", "Its runs, timed or not, include those on the perfect crystal, and the semilocal search for the defect's structures."]}}